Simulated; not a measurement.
{"formula": "LaHCl2", "space_group": "R3m", "property": "one free layer's structure and bands, and the energy to peel it off the crystal", "method": {"name": "r²SCAN+rVV10, with HSE06 for the gap that is marked so", "program": "dft", "known_error": "In our tests its exfoliation energies lay within the wide scatter of measurements for three crystals and 35% under the one measurement for a fourth, the gaps of 11 monolayers were on average a fifth narrower than tunnelling spectra give on a substrate (which itself narrows them), and the ionisation energies of three dichalcogenides were within 0.15 eV of the usual values on a substrate, so that with the narrow gaps their affinities came out 0.4 to 0.6 eV too large, while wide-gap BN's ionisation energy was 1.5 eV too small. Those tests were all without HSE06."}, "notes": ["The layer's values leave out spin–orbit coupling.", "The shortest contact between the crystal's layers is Cl–Cl.", "The layer was relaxed with about 14 Å of vacuum between its images, keeping its symmetry, and wasn't tested for distortions or unstable vibrations. Its cell is converged to about 0.3% by its stress, with any steps made between relaxations in fixed cells.", "The space group and the ground state are the bulk crystal's, as are the sizes of the errors in the later notes, though their warnings about the method hold for the layer too.", "The remaining notes are on the crystal's structure and ground state.", "The gap of a halide in r²SCAN+rVV10 is typically 25 to 35% too narrow, by our tests."], "caution": "Some of these results are doubtful; see the notes after them.", "values": {"exfoliation_energy_meV_per_Å2": 11.8, "exfoliation_energy_meV_per_atom": 42, "layer_band_gap_eV": 4.73, "layer_gap_is_direct": false, "layer_least_direct_gap_eV": 4.9, "layer_valence_top_at": "a point 0.3 of the way from Γ to K", "layer_conduction_bottom_at": "K", "layer_band_gap_hse06_eV": 5.86, "layer_ionisation_energy_eV": 7.92, "layer_electron_affinity_eV": 3.19, "layer_magnetic_order": "none", "layer_thickness_between_outermost_nuclei_Å": 3.56, "layer_strain_when_freed_percent": 0.0, "layer_spacing_in_the_crystal_Å": 6.41, "shortest_contact_between_layers_Å": 3.69}, "structure": {"free_layer": {"layer_group_in_its_standard_setting": "p-6m2", "cell": {"a": 4.036, "b": 4.036, "gamma": 120.0}, "columns": ["element", "x", "y", "height_Å"], "atoms": [["La", 0.0, 0.0, 0.0], ["H", 0.3333, 0.6667, 0.0], ["Cl", 0.6667, 0.3333, -1.78], ["Cl", 0.6667, 0.3333, 1.78]], "relaxed_in": "r²SCAN+rVV10"}, "bulk_crystal": {"cell": {"a": 4.036, "c": 19.238}, "sites": [["La", "3a", 0, 0, 0], ["H", "3a", 0, 0, 0.3334], ["Cl", "3a", 0, 0, 0.5745], ["Cl", "3a", 0, 0, 0.759]], "relaxed_in": "r²SCAN+rVV10", "starting_structure": "a calculated one from the Alexandria database"}}, "ground_state": {"method": "r²SCAN+rVV10", "program": "dft", "energy_above_hull_meV_per_atom": 0, "magnetic_order": "none"}, "notes_on_the_results": {"notes": ["Where the edges lie is less sure than the gap, since other valleys may come close.", "In HSE06, by the DFT code, at the same positions and without spin–orbit coupling, the layer's gap is 5.86 eV, indirect by 0.19 eV. The crystal's gap in HSE06 is 5.63 eV."]}, "run_times": {"this_property": ["r²SCAN+rVV10 single point, 4 runs (4 atoms): from 6 s (36 k-points, cell with vacuum) to 10 s (180 k-points) on 4 vCPUs (Intel Xeon), summing to 33 s.", "r²SCAN+rVV10 relaxation in a fixed cell, 2 runs (4 atoms, 36 k-points, cell with vacuum): 8 s (4 steps) and 12 s (3 steps) on 4 vCPUs (Intel Xeon).", "r²SCAN+rVV10 single point with band energies, 2 runs (4 atoms, 36 k-points, cell with vacuum): 14 s (bands at 48 k-points) and 21 s (bands at 35 k-points) on 4 vCPUs (Intel Xeon).", "HSE06 single point with band energies, 2 runs (4 atoms): 4 s (64 k-points, bands at 6 k-points) and 19 s (50 k-points, bands at 7 k-points, cell with vacuum) on 16 vCPUs.", "Together these used 12 vCPU-minutes."]}}